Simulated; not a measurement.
{"formula": "Ti3NbFe4", "space_group": "P4/mmm", "property": "magnetocrystalline anisotropy and orbital moments", "method": {"name": "r²SCAN with spin–orbit coupling, in the projected form, by second variation, summed by tetrahedra", "program": "dft", "known_error": "On 20 ferromagnetic metals in our tests, given their measured structures and orders, it had the measured easy direction for 16 and the anisotropy constant within a factor of two for 10, but another order can reverse its sign. r²SCAN has no unique form for spins that can tilt. On 60 random magnets with small cells, in the DFT code but with smearing, older PAW data and coarser k-meshes, the spin–orbit part in its multicollinear form, which we trust less, differed from the projected form's by a median of 21%, and had the other sign for 6. In the projected form, second variation came within 10% of self-consistent runs for 56 of the 58 of those that had both."}, "notes": ["The anisotropy is for 0 K, and includes the dipolar energy. We haven't tested the orbital moments against measurements.", "An element's sites are numbered as they come in the structure.", "The remaining notes are on the crystal's structure and ground state.", "r²SCAN puts the magnetic metals Cr, Fe and Co too low in energy beside many of their compounds, so one that has been made can seem unstable, most of all where that element is among its competing phases.", "r²SCAN can give a metal moments that are too large, or that the real one lacks, and can choose the wrong order."], "structure": {"cell": {"a": 3.023, "c": 12.109}, "sites": [["Ti", "1a", 0, 0, 0], ["Ti", "2g", 0, 0, 0.2467], ["Nb", "1b", 0, 0, 0.5], ["Fe", "2h", 0.5, 0.5, 0.1235], ["Fe", "2h", 0.5, 0.5, 0.3714]], "relaxed_in": "r²SCAN", "starting_structure": "a calculated one from the Alexandria database"}, "values": {"anisotropy_constant_MJ_per_m3": -0.21, "anisotropy_energy_meV_per_magnetic_atom": -0.036, "easy_plane_at_right_angles_to": "c", "direction_is_clear_of_the_k_point_error": true, "field_that_turns_it_out_of_the_plane_T": 1.9, "spin_magnetisation_T": 0.27, "orbital_moments_μB": {"spins along c": {"Ti1": -0.022, "Ti2": -0.02, "Nb": -0.019, "Fe1": 0.045, "Fe2": 0.041}, "spins along a": {"Ti1": -0.022, "Ti2": -0.022, "Nb": -0.014, "Fe1": 0.045, "Fe2": 0.04}}}, "ground_state": {"method": "r²SCAN", "program": "dft", "energy_above_hull_meV_per_atom": 58, "magnetic_order": "ferrimagnetic"}, "notes_on_the_results": {"notes": ["Spin–orbit coupling is added to the collinear state by second variation. In r²SCAN the spin moments within atomic spheres are Ti1 −0.89, Ti2 −0.86, Nb −0.55, Fe1 1.93, Fe2 1.88 μB. The magnetic atoms are taken to be those of Fe1 and Fe2.", "The spins lie in the plane at right angles to c. Along c they cost 0.0360 meV per magnetic atom more, so K = −0.209 MJ/m³, to within about 0.025 from the k-points and how they are summed.", "In meV per magnetic atom, the energy along a less that along c is made of −0.0352 from spin–orbit coupling in second variation with smearing, −0.0009 from removing the smearing and +0.0001 from the dipolar fields between the atoms (without a sample's shape). Half the change in each element's spin–orbit energy is Ti −0.0006, Nb −0.0234, Fe −0.0092. That splits what two elements cause together equally between them, and would add up to the first part if second order were exact.", "Orbital moments are means over a site's atoms, projected on orthogonalised (Löwdin) atomic orbitals, in second variation, and positive where parallel to the atom's spin.", "As a magnet it has no easy axis, and so no magnetic hardness.", "The dipolar part is summed over the spin density of the run without spin–orbit coupling. It leaves out each atom's field on itself, taking an atom to be all the points that lie nearest to it. With touching spheres as the atoms, it would be +0.0002 meV per magnetic atom, in place of +0.0001.", "In its projected form, r²SCAN sees the spin density only along the direction that is being tested, so a tilt of the spins away from that direction has no exchange field.", "The finest k-mesh has 3,456 points. The directions' energies are summed on it by tetrahedra, which have no smearing but converge more slowly with the k-mesh. The density, the spin and orbital moments and the elements' shares have a Gaussian smearing of 0.1 eV. The PAW data and the cutoff, of 561 eV, are the defaults of the DFT code."]}, "run_times": {"this_property": ["r²SCAN single point (8 atoms, 432 k-points, spin-polarised): 27 s on 4 vCPUs (Intel Xeon).", "NumPy and SciPy, dipolar sum over the spin density: 4 s on 4 vCPUs (Intel Xeon).", "r²SCAN single point with force-theorem magnetic anisotropy, continued from the converged state (8 atoms, 432 k-points, 3,456-point k-mesh for the non-self-consistent bands, spin-polarised): 3.3 min on 4 vCPUs (Intel Xeon).", "Together these used 15 vCPU-minutes."]}}